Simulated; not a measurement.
{"formula": "Li2MoO4", "space_group": "R-3", "property": "relaxed structure and ground state", "method": {"name": "r²SCAN", "program": "VASP 6.6.1", "in_general": "The crystal is relaxed with density functional theory in VASP, a plane-wave PAW code, using r²SCAN, a meta-GGA functional, with spin. DFT starts from a learned potential's guess (PET-MAD or PET-OMat) where that lies near the starting structure, and from the starting structure too where the guess goes far. A few collinear magnetic orders are tried wherever a moment survives, and the relaxation keeps the starting symmetry unless such an order lowers it. All this is at 0 K, for perfectly ordered crystals, without zero-point energy, spin–orbit coupling, a Hubbard U or long-range dispersion forces. VASP gives the energies, forces and stresses, and our own optimiser moves the atoms and the cell, with the stress corrected for the finite cutoff."}, "values": {"volume_Å3_per_atom": 13.47, "density_g_per_cm3": 3.06, "formation_energy_eV_per_atom": -2.331, "cohesive_energy_eV_per_atom": 5.19, "band_gap_eV": 4.82, "least_direct_gap_eV": 4.87, "magnetic_order": "none"}, "structure": {"cell": {"a": 14.334, "c": 9.541}, "sites": [["Li", "18f", 0.019, 0.2115, 0.4139], ["Li", "18f", 0.0224, 0.2135, 0.0849], ["Mo", "18f", 0.019, 0.2148, 0.7494], ["O", "18f", 0.0014, 0.3281, 0.7481], ["O", "18f", 0.0872, 0.2133, 0.5954], ["O", "18f", 0.089, 0.2149, 0.9029], ["O", "18f", 0.0985, 0.209, 0.2497]], "relaxed_in": "r²SCAN", "starting_structure": "a measured one from the Crystallography Open Database", "before_relaxation": {"space_group": "R-3", "cell": {"a": 14.318, "c": 9.576}, "sites": [["Li", "18f", 0.0194, 0.2117, 0.4139], ["Li", "18f", 0.0242, 0.2136, 0.0851], ["Mo", "18f", 0.0193, 0.2151, 0.7494], ["O", "18f", 0.0019, 0.3283, 0.7487], ["O", "18f", 0.0875, 0.2138, 0.5965], ["O", "18f", 0.0889, 0.2145, 0.9019], ["O", "18f", 0.0996, 0.2098, 0.2502]]}}, "measured": ["Measured at 150 K: a = 14.318 Å and c = 9.576 Å (Yip et al., Dalton Transactions, 2009; COD 7024042). The relaxed volume is 0.1% smaller. In the measured cell, the relaxed fractional coordinates put every atom within 0.03 Å of its measured place."], "notes_on_the_results": {"notes": ["Relaxed Li₂MoO₄: space group R-3, 42 atoms in the primitive cell, 13.47 Å³ per atom, 3.06 g/cm³", "Neighbours: Li1 and Li2 have 4 O at 1.93 to 1.98 Å [LiO₄ tetrahedron, angles 101 to 116°]. Mo has 4 O (1 at 1.76 and 3 at 1.77 Å) [MoO₄ tetrahedron]. O1, O2, O3 and O4 have 1 Mo at 1.76 to 1.77 Å and 2 Li at 1.93 to 1.98 Å. The shortest Li–Li distance is 3.14 Å and Li–Mo 3.20 Å.", "Formation energy: −2.331 eV per atom, from bcc Li (space group Im-3m), bcc Mo (space group Im-3m) and O₂ molecules.", "Magnetism: no moments survive from a start with parallel spins.", "Band gap (r²SCAN): 4.82 eV, indirect, from Γ to a point near the zone-boundary point k = (1, 0, 0). The least direct gap is 4.87 eV, at a point near k = (0.83, −0.82, 0.02). Here k is in the reciprocal axes of the conventional cell."]}, "run_times": {"this_calculation": ["The learned potential PET-MAD, first guess at the structure, which DFT may not use (42 atoms): 11 s on 4 vCPUs (AMD EPYC).", "VASP, r²SCAN single point, 2 runs (42 atoms): 8.0 min (2×2×2 k-mesh, spin-polarised, light settings) and 9.1 min (54 k-points) on 16 vCPUs.", "The learned potential PET-OMat, finite-difference Hessian to precondition DFT's relaxation (42 atoms): 14 s on 4 vCPUs (AMD EPYC).", "VASP, r²SCAN relaxation (42 atoms, 2×2×2 k-mesh, 3 steps): 14 min on 16 vCPUs (AMD EPYC).", "VASP, r²SCAN single point with band energies (42 atoms, 3×3×3 k-mesh, bands at 90 k-points): 38 min on 16 vCPUs (Intel Xeon).", "Together these used 18 vCPU-hours."]}}